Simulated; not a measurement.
{"formula": "La3Au4Zn2", "space_group": "C2/m", "property": "Bader charges", "method": {"name": "r²SCAN, with Bader's analysis of the density", "program": "our DFT code", "known_error": "In our tests on over 100 crystals, our DFT code's and VASP's mean charges of an element differed by 0.01 e in the median, and by about 0.3 e at most, in perchlorates, where our DFT code's match a calculation with all the electrons."}, "notes": ["Sites are numbered by element in the order of the structure's list, and are given only where an element's atoms differ by 0.05 e or more.", "A Bader charge is not an oxidation state: in a salt it's usually smaller, and in an alloy it also counts how the atoms share the space.", "Our own script averages the atoms' charges, and gives any maximum of the density on a bond between two like atoms of a non-metal or metalloid to those atoms.", "Electrons between the atoms, as in an electride, count as an atom's unless the density has a maximum there.", "The values leave out spin–orbit coupling."], "caution": "The crystal's structure or ground state is in some doubt; see the notes after the results.", "values": {"mean_charges_e": {"La": 1.58, "Au": -1.16, "Zn": -0.06}, "charges_of_unlike_sites_e": {"Au1": -1.22, "Au2": -1.09}, "mean_basin_volumes_Å3": {"La": 22.1, "Au": 27.6, "Zn": 17.7}}, "structure": {"cell": {"a": 11.112, "b": 4.624, "c": 8.926, "beta": 112.37}, "sites": [["La", "2a", 0, 0, 0], ["La", "4i", 0.3413, 0, 0.3269], ["Au", "4i", 0.0688, 0, 0.3909], ["Au", "4i", 0.285, 0, 0.9337], ["Zn", "4i", 0.3766, 0, 0.7054]], "relaxed_in": "r²SCAN", "starting_structure": "a calculated one from the Open Quantum Materials Database"}, "ground_state": {"method": "r²SCAN", "program": "our DFT code", "energy_above_hull_meV_per_atom": 0, "magnetic_order": "none"}, "notes_on_the_results": {"notes": ["The remaining notes are on the crystal's structure and ground state.", "Learned potentials relaxed some other structures of this formula and put them higher, and DFT didn't calculate them, so one may still be lower."]}, "run_times": {"this_property": ["Our DFT code, r²SCAN single point with Bader charges (9 atoms, 480 k-points): 20 s on 16 vCPUs (AMD EPYC)."]}}